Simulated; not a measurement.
{"reaction": "Si(CH2SiMe3)F3 → SiF3 + CH2SiMe3", "what": "Loss of CH2SiMe3 from trifluoro(trimethylsilylmethyl)silane as a radical, in the gas", "ligands": {"CH2SiMe3": "trimethylsilylmethyl"}, "about": "Each species is calculated as one uncharged molecule in vacuum, in its lowest form found, whatever its form in a real solid, liquid or vapour. Molecules are chosen to fill series, and some have never been made.", "series": ["Loss of X from SiF3X as a radical, in the gas", "Loss of CH2SiMe3 from Si(CH2SiMe3)Z3 as a radical, in the gas"], "method": {"program": "The DFT code, in Gaussian basis sets, with all electrons and scalar relativity (X2C).", "structures": "Shapes, conformers and spins were searched with the learned potential OrbMol-v2. The lowest few of each spin were then relaxed in PBE0-D3(BJ), which also gave the harmonic vibrations. That used x2c-TZVPPall on C and H, and the energies' basis on other atoms.", "energies": "Single points on those structures, each with a search for lower electronic states, in x2c-TZVPPall (quadruple zeta from K on) with added diffuse functions, and with no counterpoise correction. Open shells are unrestricted, and so is a singlet where that lowers it. Each species has the spin that is lowest in ωB97M-V, which is the main method. ωB97M(2) is a double hybrid.", "CCSD(T)": "On restricted Hartree–Fock orbitals, in x2c-TZVPPall, plus MP2's change on going to x2c-QZVPPall with added diffuse functions. Hf to Hg instead have cc-pwCVTZ-PP and cc-pwCVQZ-PP, with core potentials. The valence is correlated, with any shells just under it, and the rest is frozen. It isn't extrapolated to a complete basis.", "thermal_terms": "An ideal gas at 1 bar, of rigid rotors with PBE0-D3(BJ)'s unscaled harmonic vibrations. The entropy of modes under about 100 cm⁻¹ is damped by Grimme's formula. Only one conformer counts, so entropies and free energies of floppy molecules are rough. All the methods share these terms, and the spin–orbit shift.", "charges_and_bond_orders": "Intrinsic charges and spin populations come from the DFT code's own form of intrinsic atomic orbitals, and bond orders are Wiberg–Mayer indices in similar orbitals.", "spin_orbit_coupling": "Only degenerate radicals' first-order lowering is counted, from their PBE0 orbitals, or for a free atom from the DFT code's built-in PBE atom."}, "check_against_measurements": "On 36 measured main-group bond enthalpies (nearly all to H, halogens or alkyls, and none of them to Ga or In), ωB97M-V is off by a mean of 10 kJ/mol (3.1%), and passes the marks that were set beforehand. Its changes between like molecules are 18% off, and 40 of the 40 clear ones have the right sign. The other methods' mean errors are PBE0-D3(BJ) 4.7% on 39, r²SCAN-D4 5.4% on 39, ωB97M(2) 3.3%, CCSD(T) 3.3% on 38. Cases that the two ωB97M functionals were probably fitted to don't count for those.", "check_of_the_search": "Of 139 random reactions that were searched again, with 2.5 times the effort and other random starts, 0 of 263 species and 2 of 32 saddles came out over 4 kJ/mol lower. The largest fall in a barrier was 41 kJ/mol (13%). The reaction enthalpies moved by a mean of 0.1 kJ/mol (0.04%). That leaves out 1 whose repeat hadn't ended.", "products_less_reactants": {"enthalpy_at_298_K_kJ_per_mol": {"ωB97M-V": 438.8, "PBE0-D3(BJ)": 417.3, "r²SCAN-D4": 401.2, "ωB97M(2)": 434.1, "CCSD(T)": 429.5}, "agreement": "The 5 values agree on its sign. They span 38 kJ/mol, or 9% of ωB97M-V's.", "its_parts_kJ_per_mol": {"ωB97M-V electronic energy": 451.9, "spin–orbit shift": 0.0, "PBE0-D3(BJ) zero-point energy": -16.1, "heating to 298 K": 3.0}, "PBE0-D3(BJ)_entropy_at_298_K_J_per_mol_K": 193, "ωB97M-V_Gibbs_energy_at_1_bar_kJ_per_mol": {"298 K": 381, "500 K": 341, "700 K": 300}, "D3(BJ)_dispersion's_part_of_PBE0's_value_kJ_per_mol": 13.0}, "the_broken_bond_in_PBE0-D3(BJ)": {"ligand": "CH2SiMe3", "distances_Å": {"Si–C": 1.817}, "bond_order": 0.88, "relaxed_force_constant_N_per_m": 337, "ligand's_intrinsic_charge_e": -0.27, "ligand's_Bader_charge_e": -0.65, "electronic_energy_to_part_the_unrelaxed_fragments_kJ_per_mol": 471, "their_relaxation_afterwards_kJ_per_mol": {"the rest": -1, "the ligand": -41}}, "ceilings_on_the_rate": {"method": "A rough ceiling, as no path was searched: the equilibrium constant, times the rate at which the two products would rejoin if every collision of hard spheres 5 Å across did so, and at most kT/h. A barrier to rejoining, a change of spin or the need to line up makes the real rate lower, perhaps by powers of ten. It's the forward rate alone, in the high-pressure limit, so a small molecule at a reactor's pressure can be far slower, and a surface far faster. The rates aren't checked against measurements, and an error of 10 kJ/mol changes one 8-fold at 300 °C. The methods share their entropies, whose error can be tenfold too, and isn't in the spread.", "200 °C": {"log10_of_the_rate_per_s": {"ωB97M-V": -28.5, "PBE0-D3(BJ)": -26.1, "r²SCAN-D4": -24.3, "ωB97M(2)": -27.9, "CCSD(T)": -27.4}, "spread_across_methods_in_powers_of_ten": 4.2, "in_ωB97M-V": {"set_by": "the products' parting", "ΔH_kJ_per_mol": 438, "log10_of_the_prefactor_of_exp(−ΔH/RT)_per_s": 19.9}}, "300 °C": {"log10_of_the_rate_per_s": {"ωB97M-V": -20.0, "PBE0-D3(BJ)": -18.0, "r²SCAN-D4": -16.6, "ωB97M(2)": -19.6, "CCSD(T)": -19.1}, "spread_across_methods_in_powers_of_ten": 3.4, "in_ωB97M-V": {"set_by": "the products' parting", "ΔH_kJ_per_mol": 438, "log10_of_the_prefactor_of_exp(−ΔH/RT)_per_s": 19.9}}, "400 °C": {"log10_of_the_rate_per_s": {"ωB97M-V": -14.0, "PBE0-D3(BJ)": -12.4, "r²SCAN-D4": -11.1, "ωB97M(2)": -13.7, "CCSD(T)": -13.3}, "spread_across_methods_in_powers_of_ten": 2.9, "in_ωB97M-V": {"set_by": "the products' parting", "ΔH_kJ_per_mol": 437, "log10_of_the_prefactor_of_exp(−ΔH/RT)_per_s": 19.8}}}, "species": [{"species": "Si(CH2SiMe3)F3", "name": "trifluoro(trimethylsilylmethyl)silane", "formula": "C4H11F3Si2", "spin": "singlet", "starts_relaxed": {"by the learned potential": 24, "by DFT, until clearly higher": 2}, "in_PBE0-D3(BJ)": {"bonds_to_the_centre": [{"ligand": "CH2SiMe3", "count": 1, "distances_Å": {"Si–C": 1.817}, "bond_order": 0.88, "relaxed_force_constant_N_per_m": 337, "ligand's_intrinsic_charge_e": -0.27}, {"ligand": "F", "count": 3, "distances_Å": {"Si–F": 1.581}, "bond_order": 0.68, "relaxed_force_constant_N_per_m": 559, "ligand's_intrinsic_charge_e": -0.55}], "angles_degrees": {"C–Si–F": [112, 113], "F–Si–F": [106, 107]}, "centre's_charge_e": {"intrinsic": 1.93, "Bader": 3.21}, "dipole_moment_D": 2.96, "highest_filled_level_eV": -8.68, "orbital_gap_eV": 8.25, "zero_point_energy_kJ_per_mol": 388.4, "entropy_at_298_K_J_per_mol_K": 478, "strongest_harmonic_infrared_bands_[cm⁻¹,km/mol]": [[860, 344], [943, 207], [956, 200], [1076, 226], [1278, 81]], "atoms_Å": "Si 0.000 0.000 0.000; C 3.280 0.837 1.291; Si 2.891 -0.942 0.866; C 4.377 -1.755 0.070; C 2.383 -1.884 2.399; C 1.467 -1.000 -0.385; H 2.441 1.325 1.791; H 3.516 1.418 0.396; H 4.142 0.888 1.960; H 4.158 -2.787 -0.213; H 5.225 -1.770 0.759; H 4.687 -1.218 -0.829; H 1.498 -1.441 2.861; H 2.154 -2.926 2.165; H 3.188 -1.878 3.137; H 1.156 -2.043 -0.504; H 1.844 -0.671 -1.360; F -1.235 -0.321 -0.935; F 0.289 1.547 -0.156; F -0.503 -0.218 1.485"}}, {"species": "SiF3", "name": "silicon trifluoride", "formula": "F3Si", "spin": "doublet", "⟨S²⟩_in_ωB97M-V": 0.751, "starts_relaxed": {"by the learned potential": 16, "by DFT, until clearly higher": 3}, "in_PBE0-D3(BJ)": {"bonds_to_the_centre": [{"ligand": "F", "count": 3, "distances_Å": {"Si–F": 1.581}, "bond_order": 0.73, "relaxed_force_constant_N_per_m": 555, "ligand's_intrinsic_charge_e": -0.54}], "angles_degrees": {"F–Si–F": [108]}, "centre's_charge_e": {"intrinsic": 1.63, "Bader": 2.55}, "centre's_intrinsic_spin_population": 0.83, "dipole_moment_D": 1.11, "highest_filled_level_eV": -7.92, "orbital_gap_eV": 4.48, "zero_point_energy_kJ_per_mol": 22.1, "entropy_at_298_K_J_per_mol_K": 283, "strongest_harmonic_infrared_bands_[cm⁻¹,km/mol]": [[282, 20], [399, 58], [826, 75], [954, 371]], "atoms_Å": "Si 0.000 0.000 0.000; F -1.015 0.765 0.940; F -0.079 0.652 -1.438; F 1.459 0.234 0.562"}}, {"species": "CH2SiMe3", "name": "trimethylsilylmethyl radical", "formula": "C4H11Si", "smiles": "[CH2][Si](C)(C)C", "spin": "doublet", "⟨S²⟩_in_ωB97M-V": 0.753}], "run_times": ["search over shapes, conformers and spins, with the learned potential OrbMol-v2, 3 runs (4 to 20 atoms): 24 to 37 s each on 4 vCPUs (AMD EPYC).", "PBE0-D3(BJ) relaxations and vibrations, in the DFT code (20 atoms): 156 s on 8 vCPUs (AMD EPYC).", "single points in four functionals, with PBE0's charges and bond orders, in the DFT code (20 atoms): 97 s on 8 vCPUs (AMD EPYC).", "PBE0-D3(BJ) relaxations and vibrations, in the DFT code, 2 runs (4 to 16 atoms): 34 to 125 s each on 4 vCPUs (AMD EPYC).", "single points in four functionals, with PBE0's charges and bond orders, in the DFT code, 2 runs (4 to 16 atoms): 13 to 114 s each on 4 vCPUs (AMD EPYC).", "CCSD(T) in a triple-zeta basis, and MP2 in a quadruple-zeta one, in the DFT code (20 atoms): 280 s on 32 vCPUs (AMD EPYC).", "CCSD(T) in a triple-zeta basis, and MP2 in a quadruple-zeta one, in the DFT code (4 atoms): 16 s on 4 vCPUs (AMD EPYC).", "CCSD(T) in a triple-zeta basis, and MP2 in a quadruple-zeta one, in the DFT code (16 atoms): 222 s on 16 vCPUs (AMD EPYC).", "PBE0-D3(BJ) single points of the two unrelaxed fragments, in the DFT code (4 atoms): 10 s on 4 vCPUs (AMD EPYC)."]}